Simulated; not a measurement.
{"formula": "Ca2CuO2Br2", "space_group": "I4/mmm", "property": "magnetic ground state among collinear orders", "method": {"name": "r²SCAN+U+rVV10 (U = 3 eV on Cu)", "program": "dft", "known_error": "It can choose the wrong order, or give one to a crystal that really has none, and on three antiferromagnets of divalent Cu in our tests, r²SCAN with a U made the strongest coupling 1.3 to 1.9 times the measured one. Its competing phases and elements may have used one too. Put on one zero, their energies agreed within 0.13 meV per atom in nine of ten, but about one magnetic run in fifty ended in another state."}, "notes": ["The moments are spins alone, and a site's is that within a sphere whose radius is about 0.4 of its atom's shortest bond.", "In our tests on ten oxides and oxychlorides of divalent Cu, the gap in r²SCAN with a U missed measured ones by 0.4 eV on average, and was from 1.0 too narrow to 0.4 too wide."], "caution": "Some of these results are doubtful; see the notes after them.", "values": {"magnetic_order": "antiferromagnetic", "kind_of_order_is_decided_in_this_method": true, "net_moment_μB_per_formula_unit": 0.0, "site_moments_μB": {"Cu": [0.59, -0.59]}, "list_of_orders": [{"order": "the ground state's order (spins opposed in all of the Cu–Cu pairs at 3.86 Å and half at 8.97 Å)", "energy_meV_per_magnetic_atom": -178}, {"order": "spins opposed in half of the Cu–Cu pairs at 3.86 Å and half at 8.97 Å", "energy_meV_per_magnetic_atom": -79}, {"order": "spins opposed in none of the Cu–Cu pairs at 3.86 Å and all at 8.97 Å", "energy_meV_per_magnetic_atom": 0.0}, {"order": "parallel spins", "energy_meV_per_magnetic_atom": 0}]}, "structure": {"cell": {"a": 3.855, "c": 17.116}, "sites": [["Ca", "4e", 0, 0, 0.4101], ["Cu", "2a", 0, 0, 0], ["O", "4c", 0, 0.5, 0], ["Br", "4e", 0, 0, 0.1717]], "relaxed_in": "r²SCAN+U+rVV10 (U = 3 eV on Cu)", "starting_structure": "a measured one from the Crystallography Open Database"}, "ground_state": {"method": "r²SCAN+U+rVV10", "program": "dft", "energy_above_hull_meV_per_atom": 0}, "notes_on_the_results": {"notes": ["By their coarse meshes of k-points, the list's energies can be several meV off.", "Spins are opposed in all of the Cu–Cu pairs at 3.86 Å and in none at 5.45 Å. The spins form alternating (110) layers, 2.7 Å apart. The pairs that O bridges at over 140° are Cu–O–Cu at 3.86 Å (180°), all opposed.", "This is the lowest state found from five collinear starts. The list's distances and energies, per Cu, are from rougher runs with fewer k-points, on the structure relaxed from parallel spins. With the two compared states relaxed and with the full k-points, this state lies 181 meV per Cu below parallel spins. The list leaves out the state without moments, which lies at +54. In the list, the states at 0.0 and 0 are metals.", "The electrons with a U may settle in several states, and this is the lowest that a search found in this cell."]}}